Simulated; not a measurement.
{"material": "amorphous Hf₅₁Sc₃₁Zr₁₈ oxynitride with 23% N", "family": "amorphous high-κ oxides", "design": {"base": "Hf", "second": "Zr", "second_percent": 18, "third": "Sc", "third_percent": 31, "fourth": null, "fourth_percent": 0, "nitrogen": 23}, "nominal_atomic_percent": {"Hf": 19.21, "N": 14.34, "O": 47.99, "Sc": 11.68, "Zr": 6.78}, "method": "One cell of this glass, which learned potentials quenched from the melt and DFT then relaxed. One cell's values scatter about the glass's. Springs kept the hot anions from pairing. So fast a quench leaves more disorder than a real glass has, and the composition may really crystallise or unmix. VASP then calculated the cells in r²SCAN+rVV10 at one k-point, without spin. A cell counts as relaxed if no force is over 0.15 eV/Å. A learned potential proposes how the ions follow a strain or a field, and directions in which it slides are pinned. That can leave one cell's modulus a fifth too high. The moduli are Voigt's averages, an upper bound. Neighbours are counted within 1.32 times the cation's usual distance to its three nearest anions, and their means are over the cations. The mean bond length averages each kind of bond's median. The formation energy is from the elements' crystals and molecules, whose runs had their own cutoff and k-meshes, with no correction. The electrons' responses are plain r²SCAN's. The spectrum is of independent electrons on a finer mesh, with the empty bands raised by HSE06's shift. Tauc's line is fitted where α is 30,000 to 200,000 per cm, and no gap is given where it ends well below the cells' lowest transitions. The index is at 633 nm, from ε∞ in a finite field, with that spectrum's dispersion.", "check_against_measurements": {"summary": "Against measurements on dense films and bulk glasses of oxides and oxynitrides, this method's mean error, and its root-mean-square error in a change, were: density 1% low and 5% (45 cases); Young's modulus 18% low and 21% (29 cases); index 1% high and 3% (34 cases); dielectric constant κ 3% low and 37% (76 cases); Tauc gap 13% low and 23% (31 cases, and 1 with no value). Over amorphous materials of all sorts, they were 1% high and 2% for 50 bond lengths, and 1% high and 13% for 53 coordination numbers. No formation energy or thermal conductivity was compared.", "properties": {"density": {"bar": "met", "least_change_taken_as_resolved": "12%"}, "Young's modulus": {"bar": "missed, with an error in a change of 21% (23% among films), against a bar of 11% and 64% for predicting no change", "least_change_taken_as_resolved": "26%"}, "refractive index": {"bar": "missed, with an error in a change of 4.1% among films, against a bar of 3.5% and 19% for predicting no change", "least_change_taken_as_resolved": "7%"}, "dielectric constant κ": {"bar": "missed, with an error in a change of 37% (45% among films), against a bar of 15% and 90% for predicting no change", "least_change_taken_as_resolved": "57%"}, "Tauc gap": {"bar": "missed, with an error in a change of 23%, against a bar of 9% and 39% for predicting no change", "least_change_taken_as_resolved": "26%"}, "mean bond length": {"bar": "missed, with an error in a change of 2.7% among films, against a bar of 2% and 22% for predicting no change", "least_change_taken_as_resolved": "4%"}, "mean coordination number": {"bar": "missed, with an error in a change of 13% (15% among films), against a bar of 10% and 69% for predicting no change", "least_change_taken_as_resolved": "17%"}}}, "atoms_in_the_cell": {"Hf": 19, "N": 14, "O": 49, "Sc": 12, "Zr": 7}, "density_g_per_cm3": 7.151, "youngs_modulus_gpa": 142.859, "mean_coordination": 6.053, "mean_bond_length_angstrom": 2.137, "formation_energy_ev_per_atom": -3.241, "static_dielectric_constant": 20.854, "refractive_index": 2.272, "tauc_gap_ev": 3.784, "bulk_modulus_gpa": 120.955, "shear_modulus_gpa": 54.813, "electronic_dielectric_constant": 4.912, "hse06_gap_between_levels_at_gamma_ev": 3.587, "failures": [], "structure_from_the_learned_potential": {"cubic_cell_side_angstrom": 10.934, "positions_angstrom": {"Hf": [[8.445, 9.439, 2.912], [5.016, 10.096, 5.054], [4.997, 8.28, 7.971], [2.673, 7.378, 5.033], [10.12, 8.957, 8.306], [2.344, 0.068, 9.781], [9.638, 3.662, 0.41], [9.393, 3.544, 4.19], [0.304, 9.723, 4.239], [7.949, 6.417, 7.934], [2.381, 10.041, 6.94], [1.995, 2.031, 5.57], [2.517, 3.927, 0.17], [2.568, 7.654, 9.842], [9.785, 0.868, 6.087], [2.716, 9.946, 2.023], [5.598, 7.69, 2.798], [1.198, 3.706, 2.996], [6.095, 2.115, 3.559]], "N": [[9.265, 10.487, 4.558], [7.608, 3.552, 0.476], [3.893, 6.611, 8.602], [6.005, 1.066, 9.668], [4.483, 3.667, 10.37], [0.306, 2.659, 4.699], [6.299, 9.05, 9.646], [10.218, 3.024, 2.28], [3.333, 9.329, 8.885], [3.825, 8.63, 6.141], [9.288, 7.659, 6.793], [9.868, 8.065, 3.85], [8.889, 10.409, 7.316], [6.135, 6.529, 1.138]], "O": [[2.358, 2.165, 9.815], [1.884, 2.465, 1.53], [6.726, 6.338, 9.497], [6.796, 8.758, 4.184], [2.843, 4.736, 2.143], [3.112, 6.022, 0.119], [6.662, 9.14, 1.541], [8.864, 5.402, 3.38], [1.903, 3.243, 7.146], [3.392, 0.292, 5.365], [9.691, 10.614, 1.802], [6.204, 9.841, 6.941], [0.57, 4.815, 0.676], [1.451, 6.169, 6.205], [1.131, 10.434, 0.41], [8.551, 2.426, 5.727], [3.662, 0.029, 0.473], [9.902, 4.42, 9.122], [5.4, 3.686, 2.216], [4.398, 9.536, 3.157], [8.994, 5.709, 0.726], [2.895, 3.208, 4.214], [1.294, 0.082, 3.006], [9.14, 7.32, 9.45], [10.654, 2.091, 10.594], [1.657, 4.767, 9.245], [1.043, 8.599, 5.802], [5.461, 3.515, 4.896], [8.96, 8.15, 1.378], [3.073, 8.376, 0.836], [6.387, 7.042, 6.883], [7.393, 4.581, 7.388], [0.771, 5.805, 3.43], [0.503, 7.468, 0.736], [10.309, 2.054, 7.682], [3.754, 6.845, 3.284], [1.802, 8.456, 3.295], [3.866, 5.687, 5.592], [9.744, 4.891, 5.868], [0.762, 7.569, 8.972], [0.837, 0.208, 5.852], [6.099, 5.906, 3.739], [0.839, 10.221, 8.458], [7.707, 3.052, 3.235], [9.076, 9.819, 9.875], [6.315, 0.564, 4.702], [5.956, 1.03, 1.766], [4.485, 3.941, 7.525], [3.057, 0.805, 7.855]], "Sc": [[8.081, 9.135, 5.874], [5.717, 4.94, 6.289], [2.168, 6.723, 1.855], [4.235, 2.339, 8.701], [10.35, 9.319, 0.434], [9.134, 3.625, 7.295], [5.01, 5.662, 10.313], [0.195, 1.235, 1.514], [5.571, 10.444, 0.34], [10.781, 6.082, 10.072], [10.098, 6.582, 2.226], [0.629, 2.925, 8.89]], "Zr": [[2.743, 5.122, 7.467], [5.968, 2.523, 0.336], [7.445, 7.707, 10.904], [7.286, 4.946, 2.071], [10.484, 6.714, 5.375], [7.238, 10.583, 8.691], [4.279, 4.746, 3.626]]}}, "structure_relaxed_by_dft": {"cubic_cell_side_angstrom": 10.882, "positions_angstrom": {"Hf": [[8.405, 9.419, 2.853], [5.03, 10.029, 4.999], [5.044, 8.187, 7.866], [2.598, 7.329, 4.971], [10.113, 8.839, 8.216], [2.321, 0.092, 9.696], [9.578, 3.656, 0.443], [9.332, 3.506, 4.301], [0.319, 9.691, 4.208], [8.053, 6.223, 7.818], [2.409, 9.969, 6.871], [2.022, 2.025, 5.591], [2.499, 3.906, 0.17], [2.622, 7.655, 9.777], [9.751, 0.826, 6.083], [2.71, 9.958, 1.986], [5.56, 7.693, 2.712], [1.193, 3.727, 3.005], [6.089, 2.135, 3.565]], "N": [[9.221, 10.461, 4.507], [7.543, 3.586, 0.471], [3.898, 6.556, 8.528], [6.005, 1.066, 9.607], [4.456, 3.64, 10.308], [0.31, 2.718, 4.743], [6.26, 9.008, 9.574], [10.152, 3.018, 2.334], [3.374, 9.321, 8.79], [3.834, 8.556, 6.072], [9.281, 7.594, 6.712], [9.813, 8.058, 3.8], [8.878, 10.276, 7.252], [6.114, 6.506, 1.074]], "O": [[2.322, 2.178, 9.763], [1.876, 2.469, 1.555], [6.752, 6.338, 9.371], [6.748, 8.752, 4.117], [2.858, 4.719, 2.119], [3.127, 5.987, 0.088], [6.665, 9.099, 1.477], [9.067, 5.452, 3.636], [1.732, 3.276, 7.12], [3.39, 0.275, 5.321], [9.662, 10.583, 1.754], [6.211, 9.751, 6.872], [0.55, 4.815, 0.733], [1.319, 6.117, 6.125], [1.166, 10.387, 0.415], [8.449, 2.348, 5.751], [3.654, 0.101, 0.44], [9.781, 4.373, 9.143], [5.367, 3.658, 2.213], [4.398, 9.546, 3.086], [8.919, 5.666, 0.896], [2.883, 3.219, 4.224], [1.303, 0.139, 3.011], [9.172, 7.199, 9.352], [10.59, 2.079, 10.587], [1.584, 4.758, 9.234], [1.104, 8.621, 5.773], [5.458, 3.553, 4.887], [8.972, 8.122, 1.329], [3.183, 8.359, 0.823], [6.456, 6.921, 6.797], [7.115, 4.399, 7.58], [0.892, 5.872, 3.415], [0.568, 7.455, 0.664], [10.125, 1.954, 7.767], [3.754, 6.84, 3.256], [1.787, 8.455, 3.218], [3.781, 5.675, 5.562], [9.374, 4.898, 6.212], [0.851, 7.486, 8.846], [0.836, 0.246, 5.815], [6.117, 5.93, 3.661], [0.836, 10.15, 8.438], [7.676, 3.147, 3.252], [9.007, 9.685, 9.801], [6.28, 0.618, 4.748], [5.984, 1.017, 1.784], [4.294, 3.87, 7.443], [2.963, 0.877, 7.757]], "Sc": [[8.063, 9.033, 5.804], [5.616, 4.918, 6.358], [2.23, 6.714, 1.813], [4.211, 2.324, 8.656], [10.328, 9.297, 0.386], [8.804, 3.406, 7.45], [5.046, 5.617, 10.215], [0.187, 1.251, 1.549], [5.538, 10.384, 0.315], [10.828, 6.018, 9.978], [10.132, 6.616, 2.206], [0.558, 2.904, 8.842]], "Zr": [[2.613, 5.117, 7.41], [5.932, 2.508, 0.356], [7.461, 7.683, 10.768], [7.271, 4.972, 2.08], [10.286, 6.524, 5.247], [7.23, 10.507, 8.619], [4.273, 4.747, 3.618]]}}, "run_times": ["melt and quench on the learned potential PET-MAD-S 1.6 (with VASP's single points, to correct its pressure), 6 runs (98 to 101 atoms): 7,275 to 9,758 s each on 4 vCPUs (AMD EPYC).", "r²SCAN+rVV10 relaxation in VASP, 6 runs (98 to 101 atoms): 440 to 1,708 s each on 16 vCPUs (AMD EPYC, Intel Xeon).", "r²SCAN response to a field in VASP, 4 runs (98 to 101 atoms): 1,385 to 3,046 s each on 16 vCPUs (AMD EPYC, Intel Xeon).", "r²SCAN+rVV10 force constants in VASP, 4 runs (98 to 101 atoms): 585 to 1,806 s each on 16 vCPUs (Intel Xeon).", "r²SCAN+rVV10 elastic constants in VASP, 6 runs (98 to 101 atoms): 828 to 1,172 s each on 16 vCPUs (AMD EPYC, Intel Xeon).", "HSE06 levels in VASP, 4 runs (98 to 101 atoms): 299 to 512 s each on 16 vCPUs (AMD EPYC).", "r²SCAN optical spectrum in VASP, 4 runs (98 to 101 atoms): 768 to 1,281 s each on 16 vCPUs (AMD EPYC, Intel Xeon)."]}